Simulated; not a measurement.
{"formula": "Hf9TiIn2", "space_group": "P4/mmm", "property": "optical response and colour of a metal", "method": {"name": "r²SCAN", "program": "dft", "known_error": "In our tests on 21 metals, its reflectance near 633 nm missed the measured one by 4 percentage points in the median, but by 19 to 28 in copper, TiN and AuAl₂, and in an earlier test by 38 in VN."}, "notes": ["The spectrum is that of independent particles, without local fields or spin–orbit coupling. The free electrons' damping isn't calculated, but taken as 0.1 eV. The transitions between bands are smeared by 0.1 eV, and their lifetimes, which would smooth peaks and dips, are left out.", "A reflectance is a flat surface's at normal incidence, and the colour is that of its mirror reflection in daylight. They and ε are means over polarisations. The film is free-standing and has that mean ε, and the sunlight is AM1.5G. The sphere is far smaller than the wavelength, and a value for a range is a mean over photon energy.", "The lowest plasmon is taken as the first energy at which ε₁ rises through zero with an ε₂ under 2, or under 5 if that zero is sharp. The strongest peak of energy loss can lie far higher. Over 8 eV ε₁ often grazes zero, so the plasmon can be many eV wide, and another zero could have counted. Its energy hasn't been tested against measurement."], "values": {"unscreened_plasma_energy_of_free_electrons_eV": 2.37, "least_unscreened_plasma_energy_over_polarisations_eV": 2.15, "polarisation_of_plasmon_and_onset": "across c", "lowest_plasmon_eV": 17.02, "interband_onset_eV": null, "reflectance_percent": {"450 nm": 52, "550 nm": 56, "633 nm": 60, "650 nm": 61}, "permittivity_at_633_nm": {"ε1": -6.0, "ε2": 21}, "interband_ε2": {"0.5 eV": 80, "0.75 eV": 66, "1 eV": 52, "1.25 eV": 45, "1.5 eV": 34, "2 eV": 20, "3 eV": 13, "5 eV": 8.5}, "plasmonic_quality_−ε1/ε2_at_633_nm": 0.29, "colour_CIELAB": {"L*": 80, "a*": 0, "b*": 4, "C*": 4}, "sunlight_absorbed_by_an_opaque_piece_percent": 38, "daylight_through_a_10_nm_film_percent": 23, "width_of_hyperbolic_range_eV": 0.0, "absorption_of_a_small_sphere_in_water_um2_per_um3": {"400 to 700 nm": 16, "700 to 1350 nm": 3.9}, "mean_interband_ε2_from_800_to_2500_nm": 54}, "structure": {"cell": {"a": 4.409, "c": 13.239}, "sites": [["Hf", "1a", 0, 0, 0], ["Hf", "2e", 0, 0.5, 0.5], ["Hf", "2g", 0, 0, 0.3357], ["Hf", "4i", 0, 0.5, 0.1629], ["Ti", "1c", 0.5, 0.5, 0], ["In", "2h", 0.5, 0.5, 0.332]], "relaxed_in": "r²SCAN", "starting_structure": "a calculated one from the Alexandria database"}, "ground_state": {"method": "r²SCAN", "program": "dft", "energy_above_hull_meV_per_atom": 28, "magnetic_order": "none"}, "notes_on_the_results": {"notes": ["The free electrons' plasma energy is 2.37 eV (2.5 across c and 2.1 along c). The plasmon is given for light polarised across c, where the crystal conducts best. That polarisation's ε₁ first rises through zero at 0.29 eV, but with an ε₂ of 114 that is too damped to count as a plasmon. The lowest zero that is sharp, or has little loss, is the plasmon at 17.02 eV.", "Up to 8 eV, the mean ε₂ of the transitions between bands has a local peak of 7.9 at 7.2 eV. For light polarised across c, the ε₂ of the transitions between bands is already over 1 at 0.3 eV, the lowest energy that is looked at, so no onset is given. A clear window, in which it stays under 1 just above the plasmon, is looked for only where the plasmon lies under 5 eV.", "At 633 nm, depending on the polarisation, it reflects 62% across c and 57% along c, a contrast of 5 points.", "The absorption of a small sphere of it in water has no strong, clear peak between 0.5 and 5 eV, but rises to 62 μm² per μm³ by 5 eV. The sphere's plasmon needs ε₁ near −3.5 and a small ε₂.", "From 2.26 eV to 2.63 eV, ε₁ is negative for one polarisation and positive for another, and that is the widest of several such stretches. But to count as hyperbolic it has to be larger in size than ε₂ in both, and no such range is 0.05 eV wide. Within that stretch it comes nearest at 2.40 eV, where ε is −7.1 + 17i across c and 3.1 + 16i along c."]}, "run_times": {"this_property": ["r²SCAN single point with independent-particle optics (12 atoms, 256 k-points, 128-point k-mesh for the optics, 261 bands, k·p interpolation between the k-points): 4.0 min on 4 vCPUs (Intel Xeon)."]}}